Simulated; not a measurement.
{"fragment": "SiF2", "formula": "SiF2", "face": "NiSi(010)", "about": "Part of a network of reactions for the thermal atomic layer deposition of NiSi on itself. The slab was cut from the crystal at rev-vdW-DF2's lattice (a = 5.156, b = 3.364, c = 5.600 Å), and is 6.7 Å thick, with its lowest 40% of atoms held and Ni and Si outermost. In rev-vdW-DF2 its surface energy is 16% above that of the lowest face that was tried, (111), at chemical potentials midway between those of the film's equilibria with its two neighbouring solids. In rev-vdW-DF2's tests of this slab with Cl, CO and an adatom, a finer k-mesh than the energies' moved an energy of adsorption by up to 0.01 eV (0.9%), a wider cell (where the site was the same) by 0.05 eV (3.9%), and more held layers by 0.03 eV (2.3%), where the percentages are of those energies' mean size. Large adsorbates in the wide cell also shift the top atoms sideways, by up to 0.5 Å, which those tests don't cover. ", "method": "Plane-wave PAW DFT. rev-vdW-DF2 made the structures and vibrations, from starts that learned potentials proposed, and r²SCAN+rVV10, optB88-vdW and RPBE are single points on those structures. optB88-vdW is close kin to rev-vdW-DF2, so their agreement shows little, and RPBE has no dispersion, so it binds large fragments too weakly. A star marks what is adsorbed. Each fragment is alone in its cell on a clean face, where a film that grows is crowded and rough. Energies are electronic, with no zero-point energy unless they say so. The slab is Ni40Si40, with its lowest 32 atoms held, in a cell of 1.16 nm² by 22.5 Å, with a dipole correction. Its k-mesh is 2×2 shifted for structures and 3×3 shifted for energies, which are extrapolated from a Gaussian smearing of 0.2 eV. Each energy had a search for lower electronic states. rev-vdW-DF2's also tested for a magnet, and the other methods have spin only where it found one. Free molecules and solids were relaxed in rev-vdW-DF2 too, in cells and meshes of their own, and each method has one cutoff for them and the slab. Atoms count as bonded within 1.22 times the sum of their covalent radii plus 0.1 Å, and hollows of different stacking aren't told apart. Wavenumbers are with the slab held still, so by the reduced mass the stretch of a bond to one of its atoms is too low, by up to about half where that atom is much the lighter.", "search": "The learned potential PET-MAD relaxed 112 starts, which were made by docking it at random sites. It then tried 64 changes to the lowest. Another learned potential relaxed 144 more starts. DFT relaxed 5 of the proposed structures.", "known_errors": ["Against 9 binding energies of H, O and small molecules on Ru, Rh and Ir, derived from measurements, the mean absolute error was 0.33 eV (29% of the mean size) in rev-vdW-DF2, 0.49 (43%) in r²SCAN+rVV10, 0.33 (29%) in optB88-vdW and 0.29 (25%) in RPBE. In rev-vdW-DF2, all of them were too strong. RPBE's error is mostly that of NH₃ and two alkanes, which it binds too weakly or not at all. In rev-vdW-DF2, 7 differences between them of over 0.2 eV (0.61 on average) were 25% off, and 100% had the right sign. So rev-vdW-DF2 missed our pass mark (0.2 eV and 25%, with differences under 50% off and 85% right in sign). Trends between faces are barely tested. No measured case had a halogen, a precursor or a large ligand, or was on Mo or a compound.", "A random 75 early fragments were searched again, about three times as hard and from another seed. In rev-vdW-DF2 that found a state over 0.1 eV lower (3% of a mean formation energy) in 6 of them, by at most 0.8 eV. The larger ones among them had had about 50 to 65 starts on PET-MAD, where later ones have 112."], "first_starts_that_became_something_else_on_PET-MAD": {"SiF* + F*": 13, "2 F* + Si*": 1}, "adsorption_energy_eV": {"reaction": "SiF2(g) → SiF2*", "rev-vdW-DF2": -2.17, "r²SCAN+rVV10": -2.72, "optB88-vdW": -2.15, "RPBE": -1.75, "range": "0.97 eV, 44% of their mean size (0.57 eV without RPBE)", "signs": "agree"}, "formation_energy_eV": {"reaction": "2 HF(g) + SiH4(g) → SiF2* + 3 H2(g)", "rev-vdW-DF2": -3.26, "r²SCAN+rVV10": -3.57, "optB88-vdW": -3.34, "RPBE": -2.64, "range": "0.93 eV, 29% of their mean size (0.31 eV without RPBE)", "signs": "agree"}, "desorption": {"about": "Whole, by detailed balance with an ideal gas, assuming that every collision sticks with no barrier, on 15 sites a nm². It may react sooner. The adsorbate's atoms vibrate harmonically on a rigid slab, with imaginary modes and those under 50 cm⁻¹ raised to that, which understates the entropy of what is loosely bound.", "°C": [200, 300, 400], "rev-vdW-DF2_zero_point_change_on_adsorbing_eV": 0.06, "free_energy_of_adsorption_at_10_Pa_eV": {"rev-vdW-DF2": [-0.86, -0.6, -0.35], "r²SCAN+rVV10": [-1.41, -1.15, -0.9], "optB88-vdW": [-0.84, -0.59, -0.33], "RPBE": [-0.45, -0.19, 0.06]}, "log10_rate_constant_per_s": {"rev-vdW-DF2": [-5.1, -1.3, 1.3], "r²SCAN+rVV10": [-11.0, -6.2, -2.8], "optB88-vdW": [-5.0, -1.2, 1.4], "RPBE": [-0.8, 2.3, 4.4], "range": [10.2, 8.5, 7.2], "range_without_RPBE": [6.0, 5.0, 4.2]}}, "in_rev-vdW-DF2": {"bonded": "Si to 2 Si", "bonds_to_the_slab_Å": {"Si2–Si(s)": [2.36, 2.37]}, "own_bonds_Å": {"F1–Si2": 1.61, "Si2–F3": 1.62}, "bader_charge_e": -0.12, "bader_charges_e": {"F1": -0.86, "Si2": 1.6, "F3": -0.86}, "work_function_eV": {"clean": 5.01, "with_it": 5.34}, "largest_move_of_a_slab_atom_Å": 0.12, "wavenumbers_cm-1": "34 112 120 152 169 344 346 799 852", "poses_and_their_eV_above_it_on_the_structures_mesh": [["Si to 2 Si", 0.0], ["Si to 2 Si", 0.02], ["Si to 1 Ni and 2 Si", 0.1]], "structure_Å": "F1 0.00 0.00 2.82; Si2 0.97 0.67 1.73; F3 2.07 1.47 2.61; Si(s) 2.04 -0.58 0.05; Si(s) -0.08 2.00 0.08"}, "doubts": ["Some of these results are doubtful; see the notes after them."], "notes_on_the_results": {"doubts": ["In DFT 1 of its 5 starts didn't stay whole, and the lowest of those became SiF* + F*, so this minimum may be a high and short-lived one, whose energy is no guide to how strongly the face binds it."]}, "run_times": ["a search for a fragment's poses with the learned potential PET-MAD (83 atoms): 586 s on 16 vCPUs (Intel Xeon).", "relaxations with a learned potential, and not DFT (83 atoms): 17 s on one shared H100.", "rev-vdW-DF2 relaxation of a slab, 6 runs (80 to 83 atoms): 40 to 301 s each on 16 vCPUs (AMD EPYC, Intel Xeon).", "rev-vdW-DF2 single point on a slab, with a search for lower electronic states, 4 runs (80 to 83 atoms): 25 to 417 s each on 16 vCPUs (AMD EPYC, Intel Xeon).", "r²SCAN+rVV10 single point on a slab, with a search for lower electronic states, 2 runs (80 to 83 atoms): 243 to 264 s each on 16 vCPUs (Intel Xeon).", "optB88-vdW single point on a slab, with a search for lower electronic states, 2 runs (80 to 83 atoms): 48 to 61 s each on 16 vCPUs (AMD EPYC, Intel Xeon).", "RPBE single point on a slab, with a search for lower electronic states, 2 runs (80 to 83 atoms): 28 to 43 s each on 16 vCPUs (AMD EPYC).", "rev-vdW-DF2 force constants of an adsorbate by finite differences in the DFT code (83 atoms): 616 s on 16 vCPUs (Intel Xeon)."]}